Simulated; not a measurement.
{"material": "amorphous As₈Se₉₂", "family": "infrared chalcogenide glasses", "design": {"base": "Se", "second": "As", "second_percent": 8, "third": null, "third_percent": 0, "fourth": null, "fourth_percent": 0}, "nominal_atomic_percent": {"As": 8.0, "Se": 92.0}, "method": "One cell of this glass, which learned potentials quenched from the melt and DFT then relaxed. One cell's values scatter about the glass's. The melts were cooled under a load, which was chosen to bring six trial glasses near their measured densities. So fast a quench leaves more disorder than a real glass has, and the composition may really crystallise or unmix. VASP then calculated the cells in r²SCAN+rVV10 at one k-point, without spin. A cell counts as relaxed if no force is over 0.15 eV/Å. A learned potential proposes how the ions follow a strain or a field, and directions in which it slides are pinned. That can leave one cell's modulus a fifth too high. The moduli are Voigt's averages, an upper bound. Neighbours are counted within 0.4 Å of the sum of their covalent radii but not across four-membered rings, and their means are over the atoms. The mean bond length averages each kind of bond's median. The formation energy is from the elements' crystals and molecules, whose runs had their own cutoff and k-meshes, with no correction. The electrons' responses are plain r²SCAN's. The spectrum is of independent electrons on a finer mesh, with the empty bands raised by HSE06's shift. Tauc's line is fitted where α is 100,000 to 400,000 per cm. The index is at 1550 nm, from that spectrum alone. The index leaves out the defects' absorption, below the Tauc gap or under 0.25 eV in r²SCAN. A nearly gapless cell's index can be a fifth from the others'.", "check_against_measurements": {"summary": "Against measurements on chalcogenide films and glasses, this method's mean error, and its root-mean-square error in a change, were: density 3% low and 4% (32 cases, and 1 with no value); Young's modulus 14% low and 20% (32 cases); index 7% high and 11% (18 cases); dielectric constant κ 4% high and 24% (8 cases, and 2 with no value); Tauc gap 22% low and 29% (27 cases). Over amorphous materials of all sorts, they were 1% high and 2% for 50 bond lengths, and 1% high and 13% for 53 coordination numbers. Between like materials the Tauc gap did no better than predicting no change. There were too few cases to judge dielectric constant κ. No formation energy or thermal conductivity was compared.", "properties": {"density": {"bar": "met", "least_change_taken_as_resolved": "10%"}, "Young's modulus": {"bar": "missed, with an error in a change of 20%, against a bar of 13% and 44% for predicting no change", "least_change_taken_as_resolved": "22%"}, "refractive index": {"bar": "missed, with an error in a change of 11%, against a bar of 3.5% and 22% for predicting no change", "least_change_taken_as_resolved": "13%"}, "mean bond length": {"bar": "missed, with an error in a change of 2.7% among films, against a bar of 2% and 22% for predicting no change", "least_change_taken_as_resolved": "4%"}, "mean coordination number": {"bar": "missed, with an error in a change of 13% (15% among films), against a bar of 10% and 69% for predicting no change", "least_change_taken_as_resolved": "17%"}}, "failed": {"Tauc gap, between like materials": "an error in a change of 29%, against a bar of 9% and 24% for predicting no change"}}, "atoms_in_the_cell": {"As": 8, "Se": 92}, "density_g_per_cm3": 4.141, "youngs_modulus_gpa": 10.762, "mean_coordination": 2.06, "mean_bond_length_angstrom": 2.366, "formation_energy_ev_per_atom": 0.077, "bulk_modulus_gpa": 10.123, "shear_modulus_gpa": 4.068, "failures": [], "structure_from_the_learned_potential": {"cubic_cell_side_angstrom": 14.539, "positions_angstrom": {"As": [[8.21, 13.986, 10.531], [1.109, 8.223, 5.9], [11.064, 0.558, 1.119], [1.402, 9.424, 12.976], [5.076, 2.635, 6.647], [3.12, 0.346, 8.812], [1.211, 2.478, 4.163], [1.827, 0.373, 12.294]], "Se": [[2.135, 0.926, 5.863], [8.672, 2.296, 7.963], [12.335, 14.12, 6.276], [3.671, 0.549, 1.096], [13.52, 10.966, 10.26], [5.212, 1.5, 8.778], [13.189, 0.696, 2.215], [9.724, 2.73, 11.361], [3.074, 12.294, 3.522], [8.724, 4.702, 10.63], [4.976, 5.382, 2.221], [6.689, 13.693, 14.323], [7.982, 9.501, 12.253], [2.18, 3.53, 0.13], [4.379, 0.794, 5.184], [4.896, 3.208, 3.369], [5.721, 6.519, 6.298], [2.541, 4.4, 4.374], [3.314, 9.201, 6.018], [1.384, 7.501, 3.625], [13.904, 3.137, 5.639], [4.331, 3.31, 11.695], [1.326, 5.306, 1.258], [14.134, 1.706, 0.332], [9.801, 12.569, 13.448], [1.163, 12.821, 13.298], [7.143, 5.414, 1.361], [9.261, 0.081, 8.413], [1.475, 2.044, 9.468], [6.027, 11.704, 9.27], [4.393, 13.35, 14.203], [7.357, 5.913, 4.8], [1.322, 5.986, 6.826], [9.769, 5.719, 13.904], [3.097, 9.724, 8.325], [9.366, 6.829, 5.711], [10.093, 3.522, 2.741], [10.44, 13.575, 11.377], [10.503, 1.847, 4.324], [12.473, 6.867, 8.373], [14.03, 9.043, 11.488], [14.128, 10.331, 8.039], [0.788, 5.581, 12.121], [11.156, 7.169, 12.713], [7.798, 5.56, 12.614], [2.01, 13.998, 2.308], [11.314, 4.614, 8.019], [5.623, 12.709, 7.165], [6.553, 5.334, 8.224], [10.812, 4.943, 5.782], [4.647, 8.295, 13.409], [0.768, 9.57, 2.656], [7.66, 1.456, 11.623], [9.936, 14.427, 3.133], [3.744, 14.145, 11.044], [11.651, 12.938, 0.257], [11.966, 4.609, 10.932], [12.837, 9.421, 0.52], [13.667, 1.333, 7.107], [12.24, 8.428, 2.574], [13.983, 3.674, 11.571], [0.227, 0.345, 10.502], [8.724, 12.102, 5.281], [2.978, 8.053, 11.79], [10.391, 9.588, 9.767], [10.545, 9.881, 3.288], [0.332, 6.488, 8.861], [2.384, 11.318, 11.926], [7.404, 2.31, 5.991], [12.382, 7.758, 6.323], [6.08, 10.839, 2.016], [12.245, 4.365, 2.126], [3.348, 4.602, 9.974], [7.191, 3.24, 0.45], [8.283, 8.641, 10.017], [7.055, 2.242, 2.541], [7.569, 9.261, 1.112], [5.828, 10.212, 12.636], [10.888, 9.251, 13.81], [0.005, 6.503, 14.058], [13.912, 12.699, 5.278], [10.279, 10.747, 6.349], [5.017, 6.232, 9.711], [7.159, 12.888, 1.975], [0.78, 12.091, 7.047], [8.653, 8.498, 3.043], [6.537, 11.259, 5.613], [4.16, 4.501, 13.678], [2.835, 10.494, 2.048], [5.35, 9.499, 8.876], [10.288, 11.6, 8.591], [12.611, 3.538, 0.003]]}}, "structure_relaxed_by_dft": {"cubic_cell_side_angstrom": 14.665, "positions_angstrom": {"As": [[8.011, 14.068, 10.759], [1.115, 8.214, 5.926], [11.175, 0.637, 1.064], [1.37, 9.651, 13.021], [5.044, 2.601, 6.762], [3.162, 0.314, 9.047], [1.032, 2.466, 4.372], [1.797, 0.489, 12.506]], "Se": [[2.072, 0.976, 6.097], [8.684, 2.128, 8.102], [12.286, 14.244, 6.312], [3.617, 0.574, 1.413], [13.633, 11.064, 10.254], [5.209, 1.556, 8.938], [13.282, 0.616, 2.237], [9.769, 2.58, 11.453], [3.163, 12.304, 3.669], [8.939, 4.657, 10.736], [5.243, 5.301, 2.264], [6.611, 13.968, 14.532], [7.986, 9.43, 12.259], [2.318, 3.775, 0.065], [4.267, 0.781, 5.327], [4.971, 3.144, 3.393], [5.949, 6.381, 6.221], [2.294, 4.405, 4.304], [3.327, 9.156, 6.148], [1.403, 7.548, 3.639], [13.885, 3.146, 5.91], [4.335, 3.557, 11.627], [1.396, 5.569, 1.104], [14.463, 1.659, 0.498], [9.62, 12.683, 13.685], [1.152, 13.051, 13.507], [7.347, 5.037, 1.315], [9.043, 14.527, 8.556], [1.468, 2.019, 9.534], [5.903, 11.84, 9.257], [4.323, 13.587, 14.496], [7.687, 5.829, 4.794], [1.25, 5.918, 6.77], [10.103, 5.883, 13.939], [3.063, 9.655, 8.462], [9.585, 6.898, 5.729], [10.408, 3.826, 2.705], [10.242, 13.504, 11.519], [10.59, 2.103, 4.278], [12.693, 6.902, 8.607], [14.199, 9.153, 11.427], [14.334, 10.481, 8.045], [0.797, 5.757, 12.11], [11.359, 7.368, 12.635], [8.099, 5.553, 12.734], [2.005, 14.044, 2.595], [11.293, 4.682, 8.181], [5.512, 12.719, 7.09], [6.764, 5.229, 8.163], [11.077, 5.05, 5.934], [4.681, 8.468, 13.422], [0.83, 9.613, 2.627], [7.621, 1.52, 11.745], [9.947, 0.151, 3.091], [3.817, 14.469, 11.351], [11.519, 13.05, 0.308], [12.113, 4.45, 11.145], [12.913, 9.655, 0.342], [13.569, 1.276, 7.289], [12.304, 8.552, 2.343], [14.2, 3.727, 11.704], [0.26, 0.364, 10.661], [8.76, 12.228, 5.322], [2.967, 8.284, 11.842], [10.437, 9.546, 9.766], [10.603, 9.905, 3.188], [0.449, 6.405, 8.908], [2.321, 11.6, 12.028], [7.4, 2.278, 6.142], [12.551, 7.8, 6.576], [6.176, 10.932, 1.95], [12.651, 4.438, 2.183], [3.583, 5.123, 10.028], [7.168, 2.766, 0.594], [8.295, 8.658, 10.003], [7.056, 2.123, 2.846], [7.639, 9.378, 0.958], [5.906, 10.356, 12.652], [11.033, 9.493, 13.639], [14.658, 6.688, 14.03], [13.933, 12.856, 5.327], [10.303, 10.833, 6.369], [5.554, 6.388, 9.767], [7.264, 12.97, 1.959], [0.735, 12.344, 7.061], [8.721, 8.536, 2.857], [6.598, 11.315, 5.612], [4.355, 4.575, 13.706], [2.893, 10.587, 2.08], [5.349, 9.574, 8.974], [10.338, 11.589, 8.644], [12.986, 3.497, 0.088]]}}, "run_times": ["melt and quench on a learned NEP in LAMMPS, and an anneal on PET-MAD-S 1.6, 6 runs (100 atoms): 980 to 1,199 s each on 4 vCPUs (AMD EPYC, Intel Xeon).", "r²SCAN+rVV10 relaxation in VASP, 6 runs (100 atoms): 389 to 2,600 s each on 16 vCPUs (AMD EPYC, Intel Xeon).", "r²SCAN response to a field in VASP, 4 runs (100 atoms): 1,420 to 2,636 s each on 16 vCPUs (AMD EPYC, Intel Xeon).", "r²SCAN+rVV10 force constants in VASP, 4 runs (100 atoms): 351 to 512 s each on 16 vCPUs (AMD EPYC).", "r²SCAN+rVV10 elastic constants in VASP, 6 runs (100 atoms): 729 to 1,267 s each on 16 vCPUs (AMD EPYC).", "HSE06 levels in VASP, 4 runs (100 atoms): 146 to 219 s each on 16 vCPUs (AMD EPYC).", "r²SCAN optical spectrum in VASP, 4 runs (100 atoms): 452 to 950 s each on 16 vCPUs (AMD EPYC, Intel Xeon)."]}